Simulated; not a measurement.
{"formula": "Ac2SeF4", "space_group": "R-3m", "property": "spin–orbit splittings at the band edges", "method": {"name": "r²SCAN with spin–orbit coupling", "program": "dft", "known_error": "In our tests on 11 semiconductors with no atom heavier than tellurium, r²SCAN's split-off energies were typically 5% under the measured ones (in Carrier and Wei, arXiv:cond-mat/0403409), while its gaps are usually too narrow, and its spin splittings have had only one test against measurement (Sakano et al., arXiv:1205.3005)."}, "notes": ["The bands, and so the gap, were made self-consistent with spin–orbit coupling, with no atom moved.", "The crystal has an inversion, which with time reversal keeps every level twofold, so no band's spins are split.", "Coordinates of k are in the reciprocal axes of the conventional cell.", "The remaining notes are on the crystal's structure and ground state.", "The gap of a halide in r²SCAN is typically 25 to 35% too narrow, by our tests.", "With spin–orbit coupling a gap in r²SCAN is usually too narrow, so it needn't be nearer the real one than the gap without."], "values": {"r²SCAN_gap_without_the_coupling_eV": 4.28, "r²SCAN_gap_with_the_coupling_eV": 4.11, "valence_top_at": "zone-boundary point k = (0, 0, 1.5)", "conduction_bottom_at": "zone-boundary point k = (0, 0, 1.5)", "valence_spin_splitting_meV": 0, "valence_spin_splitting_coefficient_α_eV_Å": 0, "conduction_spin_splitting_meV": 0, "conduction_spin_splitting_coefficient_α_eV_Å": 0}, "structure": {"cell": {"a": 4.326, "c": 23.972}, "sites": [["Ac", "6c", 0, 0, 0.2432], ["Se", "3a", 0, 0, 0], ["F", "6c", 0, 0, 0.1383], ["F", "6c", 0, 0, 0.4322]], "relaxed_in": "r²SCAN", "starting_structure": "a calculated one from the Alexandria database"}, "ground_state": {"method": "r²SCAN", "program": "dft", "energy_above_hull_meV_per_atom": 0, "magnetic_order": "none"}, "notes_on_the_results": {"notes": ["Without the coupling, neither edge is a threefold level that lies clear of the other bands, so no split-off energy is given."]}, "run_times": {"this_property": ["r²SCAN+SOC single point with band energies (7 atoms, 81 k-points, with a search for the band edges over many further k-points): 39 s on 16 vCPUs (AMD EPYC)."]}}